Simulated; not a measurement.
{"what": "The least recoil energy that knocks SiO off a surface, as in sputtering and in the ion step of plasma atomic layer etching", "surface": "Si₀.₅Ge₀.₅(100)-(2×1), with one H on each dimer atom, then modified (added O: 8 in the cell, or 6.5 per nm²)", "kick": "It's given to the group SiO, led by its Si, with ligands that it shared with its neighbours, along the outward normal. All its atoms get the same velocity, whereas a real collision usually hits one. Of a recoil of the Si alone, only 64% would be the motion of the group as a whole, so its threshold could be quite different.", "series": "Other records change the material, its ending, the modifier, its coverage, the kicked atoms or the angle.", "method": "Born–Oppenheimer molecular dynamics in plane-wave PAW DFT, with r²SCAN in VASP, a cutoff of 400 eV and no dipole correction. It has a shifted 2×2 mesh, Gaussian smearing of 0.08 eV, whose free energy it follows, and the PAW files Ge, H, O and Si.", "search": "The kicked atoms are given one common velocity, and the rest start still, at 0 K. Velocity Verlet moves them on VASP's forces, with no thermostat and a time step that keeps each move under about 0.1 Å. As bonds stretch, the electrons are solved again from spin-polarised starts, and a lower state is taken. A trial near the threshold then goes back to about where that state became the lower. The energy that it still gains is added to the outward motion of the kicked atoms and their ligands. A trial ends once the leading atom has turned back, or has come clear, with whatever it carries, by 2.5 Å more than the covalent radii's sum and at least 4 Å, or by 0.8 Å less once it's over the whole slab and pulled by under 0.2 eV/Å. One that does neither in 1.6 ps or 700 steps, or that nears the slab's next image, counts as not leaving. One that is clear counts as leaving if it has energy to spare. That is its kinetic energy along the normal, less the binding that remains and the numerical drift of the total energy, of which a hot molecule, or one with atoms that weren't kicked, is charged only its rise's share. The binding comes from the slab and the fragment calculated apart, each neutral and as it stands. Kicks are tried until one that takes it off and one that doesn't lie within 6%. That assumes that a stronger kick never does less, which can fail where the atom runs into others or can take them with it. Where that seemed likely, a weaker kick was tried too.", "limits": "This is one site and one direction, and counts only the first flight. What leaves is taken to be neutral, and the electrons stay in their lowest state that was found. Their total spin is free to change, which a real flight may be too quick for, and would then cost more. There are no vibrations, which would spread the threshold, and no spin–orbit coupling, which would lower it for a heavy open-shell atom. It isn't the ion energy at which sputtering begins, since an ion passes on only part of its energy, and that has to be turned outwards.", "check_against_measurements": "Three thresholds in r²SCAN were checked against electron-beam damage. A threshold's largest part is the energy to free an atom, which was checked by 24 elements' cohesive energies, without zero-point or spin–orbit terms. In r²SCAN those are a mean of 0.36 eV (6%) off, and the differences between elements 0.51 eV (25%), of which 94% have the right sign. The three thresholds meet the marks that were set beforehand, and those differences miss theirs, of 20%. Neither check has a surface of this sort, so it's unchecked.", "slab": "Ge₂₈H₂₄O₈Si₂₈, over 122 Å². The slab was cut from the bulk crystal, with 7 atomic layers and an H-capped back. The lowest 2 layers and their H are held. Of the surface before its modification: The alloy is one random arrangement, with each layer half Ge and every dimer Si–Ge, whereas Ge gathers at a real face. The modified layer is the lowest, in r²SCAN+rVV10 in our DFT code, of those that learned potentials proposed after 5,701 trial structures. A plasma leaves a layer that is less ordered, and often thicker. Its lattice is r²SCAN+rVV10's, from our DFT code. Its free atoms were relaxed in r²SCAN in VASP, to a largest force of 0.03 eV/Å.", "threshold_in_r²SCAN": {"eV": 10.7, "between_eV": [10.6, 11.18], "found": "where the spare energy vanishes, by interpolation", "the_Si_leaves_just_above_it_as": "SiO", "ratio_to_the_frozen_removal_energy": 1.37}, "the_kicked_atoms": {"about": "In r²SCAN, before the kick. Bonds are judged by distance, up to 1.25 times the covalent radii's sum, but none is counted between a compound's cations, and only one for an H on a non-metal. Bader's charges scatter by about 0.1 e between like atoms, and divide a bond between the host's own atoms unreliably.", "kicked_mass_Da": 44.1, "depth_of_the_Si_under_the_highest_atom_Å": 3.56, "bonds_to_the_rest_Å": {"Si–Si": [2.34, 2.35], "Si–Ge": [2.4], "O–Si": [1.64]}, "bonds_within_the_group_Å": {"Si–O": [1.65]}, "in_the_way": "Going straight, a kicked Si would pass 2.02 Å from Ge 69. They're 2.40 Å apart at rest, and their covalent radii sum to 2.31. So it probably has to squeeze past, and the threshold may not be a measure of its bonds alone.", "Bader_charges_e": {"the_kicked_Si": 0.92, "the_whole_group": -0.72, "mean_of_the_atoms_that_hold_it": {"Ge": 0.76, "Si": 0.97}}, "the_slab's_gap_on_these_k_points_eV": 1.89}, "frozen_removal_energy": {"about": "The energy to take the kicked atoms far away with every atom frozen, theirs and the slab's, as single points on the r²SCAN structure. The slab and the free atoms are each neutral, and each the lowest that a few starting spins led to. The other methods start from r²SCAN's electronic states, and only rVV10 has long-range dispersion. Nothing relaxes, so it's more than a desorption energy.", "eV": {"r²SCAN": 7.77, "r²SCAN+rVV10": 7.99, "PBEsol": 7.57, "RPBE": 6.42, "HSE06": 7.95}, "the_methods": "agree that it costs energy", "spread_eV": 1.57, "spread_%_of_r²SCAN's": 20.2, "moments_in_r²SCAN_μB": {"free SiO": 0, "the slab that is left": 0.0}}, "trials_in_r²SCAN": [{"kick_eV": 10.6, "outcome": "SiO comes clear, but would fall back", "after_fs": 467, "steps_calculated": 313, "highest_rise_of_the_group's_centre_Å": 5.29, "binding_that_remains_eV": 0.09, "spare_eV": -0.11, "gained_by_changes_of_spin_state_eV": 0.06, "drift_of_the_total_energy_%_of_the_kick": 3.0}, {"kick_eV": 11.18, "outcome": "SiO leaves", "after_fs": 192, "steps_calculated": 129, "highest_rise_of_the_group's_centre_Å": 5.94, "kinetic_energy_along_the_normal_eV": 1.04, "binding_that_remains_eV": 0.01, "spare_eV": 0.93, "gained_by_changes_of_spin_state_eV": 0.05, "drift_of_the_total_energy_%_of_the_kick": 1.7}], "the_slowest_flight_that_left": {"about": "In r²SCAN, after the kick of 11.18 eV. The rise, the kinetic energy and the pull are along the normal, for the centre of mass of the kicked atoms with any ligands that hung on them, less any that have broken away. Their moment is that within the PAW spheres, which hold only part of it.", "columns": ["fs", "rise_Å", "kinetic_energy_eV", "the_cell's_potential_energy_eV", "pull_back_eV_per_Å", "moment_μB"], "rows": [[7.82, 0.53, 9.53, 1.53, 5.32, 0.0], [16.11, 1.02, 6.62, 3.71, 5.98, 0.0], [26.53, 1.52, 3.99, 5.62, 4.29, 0.0], [40.03, 2.03, 2.72, 6.53, 1.54, 0.07], [55.03, 2.52, 2.34, 7.22, 0.43, 0.1], [71.53, 3.04, 2.15, 7.18, 0.27, 0.0], [88.03, 3.53, 1.95, 7.08, 0.7, 0.11], [106.03, 4.03, 1.56, 7.44, 0.74, 0.09], [125.53, 4.51, 1.23, 8.0, 0.61, 0.09], [148.03, 5.01, 1.07, 8.35, 0.11, 0.03], [172.03, 5.53, 1.04, 8.47, 0.01, 0.02]], "hardest_pull_eV_per_Å": 6.12, "at_a_rise_of_Å": 0.87, "as_SiO_comes_clear": {"angle_from_the_normal_deg": 8, "kinetic_energy_of_its_sideways_motion_eV": 0.02, "kinetic_energy_of_its_rotation_and_vibration_eV": 0.07, "kinetic_energy_of_the_slab_eV": 2.04, "largest_move_of_an_atom_of_the_slab_Å": 2.22}}, "tests_of_the_method": {"The frozen removal energy in r²SCAN on a Γ-centred 3×3 mesh": {"eV": 7.77, "difference_eV": 0.0, "difference_%": 0.0}}, "structure": {"about": "In Å, with atoms counted from 0.", "cell": [[11.067, 0.0, 0.0], [0.0, 11.067, 0.0], [0.0, 0.0, 25.5]], "symbols": ["Si", "Si", "Ge", "Si", "Ge", "Si", "Ge", "Ge", "Ge", "Si", "Ge", "Si", "Si", "Si", "Ge", "Ge", "H", "H", "H", "H", "H", "H", "H", "H", "H", "H", "H", "H", "H", "H", "H", "H", "Si", "Ge", "Ge", "Si", "Ge", "Si", "Si", "Ge", "Si", "Ge", "Si", "Ge", "Si", "Ge", "Ge", "Si", "Ge", "Si", "Si", "Ge", "Si", "Ge", "Ge", "Si", "Ge", "Si", "Si", "Ge", "Ge", "Ge", "Si", "Si", "Si", "Ge", "Si", "Ge", "Si", "Ge", "Si", "Ge", "H", "H", "H", "H", "H", "H", "H", "O", "O", "O", "O", "O", "O", "H", "O", "O"], "positions": [[8.3, 5.533, 2.959], [0.0, 8.3, 2.959], [8.3, 0.0, 2.959], [0.0, 2.767, 2.959], [2.767, 5.533, 2.959], [5.533, 8.3, 2.959], [2.767, 0.0, 2.959], [5.533, 2.767, 2.959], [9.683, 4.15, 4.343], [1.383, 6.917, 4.343], [9.683, 9.683, 4.343], [1.383, 1.383, 4.343], [4.15, 4.15, 4.343], [6.917, 6.917, 4.343], [4.15, 9.683, 4.343], [6.917, 1.383, 4.343], [7.483, 4.721, 2.046], [9.133, 6.326, 2.044], [0.831, 9.102, 2.049], [10.237, 7.505, 2.044], [7.467, 10.225, 2.018], [9.121, 0.841, 2.006], [10.257, 1.954, 2.036], [0.807, 3.582, 2.037], [3.584, 6.371, 2.0], [1.93, 4.685, 2.029], [6.342, 9.119, 2.042], [4.724, 7.488, 2.036], [1.928, 10.234, 2.017], [3.598, 0.842, 2.015], [6.372, 3.599, 2.017], [4.704, 1.916, 2.021], [0.045, 5.548, 5.678], [2.742, 8.293, 5.763], [11.079, 0.037, 5.792], [2.777, 2.77, 5.641], [5.529, 5.528, 5.72], [8.249, 8.297, 5.685], [5.504, 11.057, 5.727], [8.359, 2.723, 5.835], [1.525, 4.233, 6.972], [4.133, 6.899, 7.221], [1.407, 9.709, 7.139], [4.074, 1.343, 7.09], [6.913, 4.151, 7.071], [9.667, 6.925, 7.013], [6.757, 9.558, 7.119], [9.525, 1.127, 7.272], [2.714, 5.48, 8.588], [5.492, 8.228, 8.633], [2.825, 10.936, 8.558], [5.509, 2.784, 8.406], [8.203, 5.605, 8.345], [11.022, 8.366, 8.44], [8.106, 10.876, 8.606], [-0.164, 2.9, 9.288], [4.228, 4.13, 9.961], [6.95, 6.865, 9.839], [4.073, 9.529, 9.967], [6.886, 1.499, 9.92], [9.397, 4.466, 10.007], [1.152, 6.837, 9.9], [9.614, 9.58, 9.936], [1.776, 1.539, 11.079], [5.982, 5.191, 11.118], [8.657, 7.831, 11.189], [5.426, 0.765, 11.591], [7.644, 3.427, 11.245], [10.39, 6.152, 11.28], [2.587, 8.164, 11.261], [0.389, 10.323, 12.321], [3.774, 2.508, 11.715], [8.151, 8.273, 12.576], [8.049, 3.047, 12.684], [10.788, 5.734, 12.649], [-0.438, 10.24, 13.528], [3.691, 3.214, 13.078], [3.387, 7.382, 12.324], [5.571, 5.649, 12.474], [1.969, 11.755, 9.701], [1.229, 0.651, 12.317], [0.674, 2.658, 10.655], [10.509, 10.461, 10.991], [0.705, 3.248, 7.979], [4.771, 10.374, 11.201], [6.097, 0.603, 12.904], [1.392, 9.069, 12.297], [10.192, 12.626, 8.732]], "held_atoms": [0, 1, 2, 3, 4, 5, 6, 7, 8, 9, 10, 11, 12, 13, 14, 15, 16, 17, 18, 19, 20, 21, 22, 23, 24, 25, 26, 27, 28, 29, 30, 31], "kicked_atoms": [58, 84], "direction_of_the_kick": [0, 0, 1], "moves_of_over_0.2_Å_by_the_end_of_the_trial_at_11.18_eV": {"Si 49": [-0.17, 0.23, -0.25], "Si 50": [0.69, -0.47, -0.04], "Ge 51": [0.01, -0.1, 0.2], "Si 55": [0.21, -0.26, -0.05], "Si 57": [-0.2, 0.19, -0.01], "Si 58": [0.7, 1.08, 5.87], "Ge 59": [-0.1, -0.08, 0.32], "Ge 60": [0.23, -0.07, -0.06], "Ge 61": [0.21, 0.25, 0.38], "Si 63": [0.45, -0.57, -0.12], "Si 66": [0.01, 0.22, 0.64], "Ge 69": [-0.57, -0.27, 1.32], "Si 70": [-0.16, 0.06, 0.15], "Ge 71": [-0.16, 0.12, 0.25], "H 73": [0.06, 0.46, 0.04], "H 74": [-0.3, 0.01, 0.08], "H 75": [-0.08, 0.88, -0.03], "H 76": [-0.81, 0.01, 0.1], "H 77": [-1.78, -0.8, 1.04], "O 79": [1.02, -0.82, 0.33], "O 80": [0.4, -0.54, -0.12], "O 81": [0.44, -0.89, -0.59], "O 84": [-0.16, -0.09, 6.06], "H 85": [0.21, 0.55, 0.56], "O 86": [-0.97, -0.23, 0.64]}}, "run_times": ["r²SCAN relaxation in VASP (88 atoms): 1,175 s on 32 vCPUs (AMD EPYC).", "single point in VASP (r²SCAN), 6 runs (86 to 88 atoms): 95 to 891 s each on 32 vCPUs (AMD EPYC, Intel Xeon).", "single points of a free atom or molecule in VASP, in several spin states (r²SCAN), 3 runs (2 atoms): 38 to 52 s each on 16 vCPUs (AMD EPYC, Intel Xeon).", "a leg of a r²SCAN trajectory in VASP, 9 runs (88 atoms): 2,469 to 4,770 s each on 32 vCPUs (AMD EPYC, Intel Xeon).", "single points in VASP (r²SCAN, r²SCAN+rVV10, PBEsol, RPBE), 2 runs (86 to 88 atoms): 159 to 362 s each on 32 vCPUs (AMD EPYC, Intel Xeon).", "single points of a free atom or molecule in VASP, in several spin states (r²SCAN, r²SCAN+rVV10, PBEsol, RPBE) (2 atoms): 92 s on 16 vCPUs (AMD EPYC).", "r²SCAN single point in VASP, with Bader's charges by critic2 (88 atoms): 111 s on 32 vCPUs (AMD EPYC).", "single points in VASP (r²SCAN, HSE06), 2 runs (86 to 88 atoms): 901 to 1,790 s each on 32 vCPUs (AMD EPYC, Intel Xeon).", "single points of a free atom or molecule in VASP, in several spin states (r²SCAN, HSE06) (2 atoms): 76 s on 16 vCPUs (AMD EPYC)."]}